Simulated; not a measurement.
{"formula": "CrOF", "space_group": "P2_1/m", "property": "effective masses", "method": {"name": "r²SCAN+U without spin–orbit coupling or phonons, as the bare bands' conductivity masses, averaged over each edge's carriers at 300 K", "program": "The DFT code and BoltzTraP2 26.3.1"}, "notes": ["A carrier's mass is the harmonic mean over directions.", "The distance to the next band is the least at one k-point, among the states within 0.1 eV of the edge.", "A density-of-states mass is that of one band with both spins which would hold as many carriers.", "The moments are held in their order, which a real crystal may have lost at 300 K. Another order, even of nearly the same energy, can halve or double a heavy mass.", "Values are capped at 50 mₑ. A heavier mass is only rough, and the interpolation's noise can make it far too light.", "These masses can depend strongly on the U, and with the same U two codes differed by a quarter in one of our tests. Real carriers in such a crystal may hop as small polarons, which are left out.", "Coordinates of k are in the reciprocal axes of the conventional cell.", "The remaining notes are on the crystal's structure and ground state.", "In our tests on oxides, the gap in r²SCAN with a U missed measured ones by 0.5 eV on average, and was about as often too wide as too narrow.", "r²SCAN+U can choose the wrong magnetic order, or give one to a crystal that really has none."], "caution": "Some of these results are doubtful; see the notes after them.", "values": {"electron_mass_mₑ": 15, "electron_masses_by_direction_mₑ": {"along b": 5.3, "along a": "over 50", "normal to the ab plane": "over 50"}, "electron_density_of_states_mass_mₑ": 9.9, "effective_density_of_conduction_states_at_300_K_per_cm3": 7.9e+20, "conduction_bottom_at": "near k = (0, 0.39, 0)", "distance_to_the_next_conduction_band_of_its_spin_eV": 0.0, "distance_to_the_conduction_bottom_of_the_other_spin_eV": 0.21, "hole_mass_mₑ": 16, "hole_masses_by_direction_mₑ": {"along b": 7.7, "along a": 19, "normal to the ab plane": "over 50"}, "hole_density_of_states_mass_mₑ": 9.5, "effective_density_of_valence_states_at_300_K_per_cm3": 7.3e+20, "valence_top_at": "near k = (0.5, 0.21, −0.15)", "distance_to_the_next_valence_band_of_its_spin_eV": 0.11, "distance_to_the_valence_top_of_the_other_spin_eV": 0.18}, "structure": {"cell": {"a": 7.623, "b": 2.993, "c": 12.726, "beta": 95.82}, "sites": [["Cr", "2e", 0.119, 0.25, 0.2408], ["Cr", "2e", 0.2277, 0.25, 0.6581], ["Cr", "2e", 0.6609, 0.25, 0.5423], ["Cr", "2e", 0.8364, 0.25, 0.9699], ["O", "2e", 0.0207, 0.25, 0.7285], ["O", "2e", 0.0285, 0.25, 0.0833], ["O", "2e", 0.2572, 0.25, 0.3719], ["O", "2e", 0.4117, 0.25, 0.5611], ["F", "2e", 0.2983, 0.25, 0.9826], ["F", "2e", 0.6743, 0.25, 0.2616], ["F", "2e", 0.7262, 0.25, 0.8186], ["F", "2e", 0.8666, 0.25, 0.4367]], "relaxed_in": "r²SCAN+U (U = 1 eV on Cr)", "starting_structure": "a calculated one from the Alexandria database"}, "ground_state": {"method": "r²SCAN+U", "program": "dft", "energy_above_hull_meV_per_atom": 93, "magnetic_order": "ferrimagnetic"}, "notes_on_the_results": {"notes": ["Electrons, whose edge lies at a point near k = (0, 0.39, 0): 5.32 mₑ along b, 65 along a and over 15000 normal to the ab plane, with a harmonic mean of 14.7. Their density-of-states mass, that of one band with both spins which would hold as many carriers as all their valleys do, is 9.93 mₑ. At the edge's own wavevector, the next band of its spin lies 0.09 eV higher. Among the states within 0.1 eV of the edge, that vertical distance falls to zero. The other spin's edge lies about 0.21 eV higher.", "The valence band comes within 0.02 eV of its top at a point near k = (0.5, 0.21, −0.5) too.", "Holes, whose edge lies at a point near k = (0.5, 0.21, −0.15): 7.69 mₑ along b, 18.7 along a and over 11000 normal to the ab plane, with a harmonic mean of 16.4. Their band comes within 0.02 eV of that edge at a point near k = (0.5, 0.21, −0.5). Their density-of-states mass, that of one band with both spins which would hold as many carriers as all their valleys do, is 9.46 mₑ. At the edge's own wavevector, the next band of its spin lies 0.37 eV lower. Among the states within 0.1 eV of the edge, that vertical distance falls to about 0.11 eV. The other spin's edge lies about 0.18 eV lower.", "The gap of these bands, 1.90 eV, is well under HSE06's, 3.48, but HSE06 can overstate the gaps of such compounds, so either may be the nearer.", "The remaining notes are on the crystal's structure and ground state.", "Another structure of this formula, one from the Materials Project in space group Pmmn, lies 58 meV per atom below the crystal."], "on_the_method": {"known_error": "We have no test on magnets or on bands as narrow as its electrons' and holes', whose masses depend strongly on the functional and the U, and whose real carriers often hop as small polarons."}}, "run_times": {"this_property": ["r²SCAN+U single point with band energies, 5 runs (24 atoms, 140 k-points, spin-polarised): from 26 s (bands at 2 k-points) to 1.8 min (bands at 320 k-points) on 16 vCPUs (Intel Xeon), summing to 5.6 min.", "BoltzTraP2, band interpolation and Boltzmann transport (24 atoms, 9 bands, 316 irreducible k-points): 5 s on 4 vCPUs (AMD EPYC).", "Together these used 90 vCPU-minutes."]}}